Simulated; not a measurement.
{"material": "bilayer PbSb₂Te₄", "family": "van der Waals bilayers", "design": {"layer": "PbSb2Te4"}, "joint": "bilayer PbSb₂Te₄", "method": "Two layers in vacuum, at 0 K, with their atoms and lattice relaxed in r²SCAN+rVV10 (PAW, 500 eV, and 700 eV for the lattice). They are also pressed up to 1.2 Å closer and relaxed again, and the lower minimum is kept. Stiffnesses are those between the layers' centres of mass, with each plane of atoms free to move as a whole, and that for shear is the mean of two directions. The parted layers keep the joint's lattice. Where a crystal has two unlike gaps that alternate, only one is calculated. Band gaps are found on a k-mesh, where any spin–orbit shift is r²SCAN's, and any shift to HSE06 is interpolated from a mesh that may be coarser. Energies and forces have no spin–orbit coupling or dipole correction. No other stacking, magnetic order or charge-density wave is sought.", "check_against_measurements": {"summary": "Against the shear modes of few-layer graphene, hBN and 18 stacks of chalcogenides, measured by Raman scattering or pump and probe, the mean shear stiffness was 38% off in a change between two of them, and it met the check's bar only without Bi₂Te₃ (Zhao et al., 2014), which had been set aside beforehand. It was too low in every case, and by 26 to 62% in the tellurides, among them MnBi₂Te₄ (Bartram et al., 2022), the only magnet or ternary, and one crystal's softer direction was threefold off (Froehlicher et al., 2017). Against breathing modes the normal stiffness was too low in 17 of 20 crystals, and most of its error is from Bi₂Te₃ and MnBi₂Te₄, whose measurements others contradict. The gap was 0.15 Å wider on average than 26 bulk crystals' (Crystallography Open Database), or 0.08 Å without the four whose outermost atoms are pnictogens. The work of separation missed its bar, and at 0.19 J/m² off in a change did no better than predicting none.", "properties": {"shear stiffness": {"bar": "met", "least_change_taken_as_resolved": "40%"}, "normal stiffness": {"bar": "missed, with an error in a change of 76% on all 20 crystals, against a bar of 28%, and 104% for predicting no change", "least_change_taken_as_resolved": "80%"}, "gap between the layers": {"bar": "missed, with an error in a change of 0.33 Å, against a bar of 0.15, and 0.64 for predicting no change", "least_change_taken_as_resolved": "0.35 Å"}}, "failed": {"work of separation": "an error in a change of 0.19 J/m², against a bar of 0.10 and 0.19 for predicting no change"}}, "start": "The layers began as they lie in a library's structure of the crystal, which a learned potential had relaxed. Their gap began at 3.21 Å. Once relaxed, they were pressed 1.2 Å closer and relaxed again, which led to the same energy, within 0.002 J/m².", "spins": "The calculation has no spin polarisation.", "k_mesh": [14, 14], "values": {"normal_stiffness_GPa_per_nm": 30.5, "breathing_mode_per_cm": 13.2, "breathing_mode_share_of_rigid_motion": 0.98, "shear_stiffness_GPa_per_nm": 17.5, "shear_modes_per_cm": [10.0, 10.0], "gap_between_outermost_nuclei_angstrom": 2.941, "nearest_atoms": "Te–Te", "nearest_distance_angstrom": 3.87, "work_of_separation_J_per_m2": 0.319, "rigid_pull_angstrom_and_J_per_m2": [[-0.3635, 0.0319], [-0.1835, 0.0071], [-0.0035, 0.0], [0.1765, 0.0051], [0.3565, 0.0183], [0.5365, 0.0367], [0.7165, 0.058], [0.8965, 0.0805], [1.0765, 0.1029]], "one_layer_as_it_lies_in_the_joint": {"method": "HSE06 plus r²SCAN's spin–orbit shift", "band_gap_eV": 0.77}, "bilayer": {"method": "HSE06 plus r²SCAN's spin–orbit shift", "band_gap_eV": 0.31}}, "structure_before_relaxing": {"lattice_angstrom": [[4.3863, 0.0, 0.0], [-2.1931, 3.7986, 0.0], [0.0, 0.0, 43.2]], "symbols": ["Sb", "Te", "Te", "Pb", "Te", "Sb", "Te", "Sb", "Te", "Te", "Pb", "Te", "Sb", "Te"], "positions_angstrom": [[0.0, 0.0, 18.357], [2.193, 1.266, 19.994], [0.0, 2.532, 16.402], [2.193, 1.266, 14.402], [0.0, 0.0, 12.402], [0.0, 2.532, 10.447], [2.193, 1.266, 8.81], [2.193, 1.266, 32.753], [0.0, 2.532, 34.39], [0.0, 0.0, 30.798], [0.0, 2.532, 28.798], [2.193, 1.266, 26.798], [0.0, 0.0, 24.843], [0.0, 2.532, 23.206]], "layer": [0, 0, 0, 0, 0, 0, 0, 1, 1, 1, 1, 1, 1, 1]}, "structure": {"lattice_angstrom": [[4.3523, 0.0, 0.0], [-2.1761, 3.7692, 0.0], [0.0, 0.0, 43.2]], "symbols": ["Sb", "Te", "Te", "Pb", "Te", "Sb", "Te", "Sb", "Te", "Te", "Pb", "Te", "Sb", "Te"], "positions_angstrom": [[0.0, 0.0, 18.485], [2.176, 1.256, 20.131], [0.0, 2.513, 16.531], [2.176, 1.256, 14.533], [0.0, 0.0, 12.535], [0.0, 2.513, 10.578], [2.176, 1.256, 8.942], [2.176, 1.256, 32.626], [0.0, 2.513, 34.261], [0.0, 0.0, 30.669], [0.0, 2.513, 28.671], [2.176, 1.256, 26.672], [0.0, 0.0, 24.718], [0.0, 2.513, 23.072]], "layer": [0, 0, 0, 0, 0, 0, 0, 1, 1, 1, 1, 1, 1, 1]}, "run_times": ["r²SCAN+rVV10 relaxation of the lattice in the DFT code, 2 runs (14 atoms): 150 to 167 s each on 16 vCPUs (AMD EPYC).", "r²SCAN+rVV10 relaxation, 3 runs (7 to 14 atoms): 30 to 41 s each on 16 vCPUs (AMD EPYC, Intel Xeon).", "r²SCAN+rVV10 single points, 9 runs (14 atoms): 114 to 785 s each on 16 vCPUs (AMD EPYC, Intel Xeon).", "r²SCAN+rVV10 band edges, 4 runs (7 to 14 atoms): 9 to 23 s each on 16 vCPUs (AMD EPYC, Intel Xeon).", "r²SCAN spin–orbit band edges (7 atoms): 29 s on 16 vCPUs (AMD EPYC).", "HSE06 band edges, 2 runs (7 to 14 atoms): 52 to 180 s each on 16 vCPUs (AMD EPYC).", "r²SCAN spin–orbit band edges (14 atoms): 37 s on 60 vCPUs (AMD EPYC)."]}